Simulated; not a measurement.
{"formula": "Sr4MoO6", "space_group": "C2/c", "property": "surface energy and band edges", "of": {"face": "(1 1 0)", "terminations": ["Sr, with O at 0.27 Å and O at 0.35 Å beneath it as cut", "O, with 2 Sr at 0.21 Å, O at 0.44 Å, Sr at 1.18 Å and O at 1.41 Å beneath it as cut"]}, "method": {"name": "r²SCAN+U (U = 2.7 eV on Mo) on a slab", "program": "dft"}, "notes": ["The cut breaks 24.8 Sr–O (2.46 to 2.88 Å) and 2.1 Mo–O (2.04 Å) bonds per nm², for the two new faces together.", "The slab's two sides differ, so its energy and stress are their means, and any pair of numbers is in the order of the terminations.", "In the slab, the orbitals that have a U started from the crystal's own filling. The free atoms were slightly shaken. The outer ions' other fillings weren't searched, and one may lie lower.", "The slab is bare and stoichiometric. A learned potential (PET-OMat) chose its cut and starting positions, from which r²SCAN+U relaxed it, with its middle held.", "The remaining notes are on the crystal's structure and ground state.", "The gap in r²SCAN+U may be too narrow, but a U on Mo or W can also open a gap in a crystal that is really a metal.", "r²SCAN+U can choose the wrong magnetic order, or give one to a crystal that really has none.", "With a U, an order of the d orbitals can distort a crystal far more than it really does."], "caution": "Some of these results are doubtful; see the notes after them.", "values": {"mean_surface_energy_J_per_m2": null, "ionisation_energy_eV": null, "electron_affinity_eV": null}, "structure": {"cell": {"a": 9.763, "b": 9.765, "c": 7.01, "beta": 90.74}, "sites": [["Sr", "4e", 0, 0.1109, 0.25], ["Sr", "4e", 0, 0.745, 0.25], ["Sr", "8f", 0.1823, 0.4289, 0.3886], ["Mo", "4c", 0.25, 0.25, 0], ["O", "8f", 0.0735, 0.3547, 0.0588], ["O", "8f", 0.135, 0.0826, 0.9301], ["O", "8f", 0.2415, 0.3184, 0.7127]], "relaxed_in": "r²SCAN+U (U = 2.7 eV on Mo)", "starting_structure": "a calculated one from the Alexandria database", "slab": {"atoms": 88, "thickness_A": 13.8, "surface_cell": {"a": 7.01, "b": 13.81, "gamma": 90.5}}}, "ground_state": {"method": "r²SCAN+U", "program": "dft", "energy_above_hull_meV_per_atom": 27, "magnetic_order": "antiferromagnetic"}, "notes_on_the_results": {"notes": ["The slab, or the cell that it's set against, may not have kept the crystal's state of spins and orbitals. So its figures are unreliable, and none is given as a value.", "The remaining notes are on the crystal's structure and ground state.", "The crystal's relaxation began in space group R-3c with 22 atoms in the primitive cell, and didn't keep that symmetry."], "on_the_method": {"known_error": "None applies, since it gives no value."}}, "run_times": {"this_property": ["The learned potential PET-OMat, first guess at the structure, which DFT may not use (44 atoms): 8 s on 4 vCPUs (AMD EPYC).", "The learned potential PET-OMat, screening and relaxations of candidate slabs, 6 runs: from 10 s (at most 96 atoms) to 8.6 min (at most 200 atoms, 9 faces) on 16 vCPUs (AMD EPYC), summing to 20 min.", "r²SCAN+U relaxation in a fixed cell, 9 runs (spin-polarised): from 99 s (44 atoms, 24 k-points, 6 steps) to 19 min (132 atoms, 4 k-points, cell with vacuum, 9 steps) on 16 vCPUs (AMD EPYC), summing to 68 min.", "r²SCAN+U relaxation in a fixed cell (220 atoms, 4 k-points, spin-polarised, cell with vacuum, 6 steps): 9.5 min on 32 vCPUs (AMD EPYC).", "r²SCAN+U single point, 16 runs (spin-polarised): from 14 s (44 atoms, 36 k-points) to 18 min (132 atoms, 9 k-points, cell with vacuum) on 16 vCPUs (AMD EPYC), summing to 65 min.", "r²SCAN+U single point with band energies, 4 runs (spin-polarised): from 9 s (44 atoms, 12 k-points, bands at 1 k-point) to 22 min (220 atoms, 4 k-points, bands at 14 k-points, cell with vacuum) on 16 vCPUs (AMD EPYC), summing to 43 min.", "HSE06 single point with band energies, 2 runs (44 atoms, 12 k-points, bands at 2 k-points, spin-polarised): 74 to 78 s each on 32 vCPUs (AMD EPYC).", "PBEsol+U single point, 2 runs (44 atoms, 4 k-points, spin-polarised): 26 s each on 4 vCPUs (AMD EPYC).", "PBEsol+U search for the lowest filling of the orbitals (44 atoms, 4 k-points, spin-polarised, light settings): 5.9 min on 4 vCPUs (AMD EPYC).", "HSE06 single point (132 atoms, 2 k-points, spin-polarised, cell with vacuum): 3.4 h on 32 vCPUs (Intel Xeon).", "HSE06 single point, unfinished (88 atoms, 4 k-points, spin-polarised, cell with vacuum): 20 h on 32 vCPUs (AMD EPYC).", "Together these used 807 vCPU-hours.", "These runs were for 5 cuts of its faces together."]}}